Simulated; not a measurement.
{"material": "amorphous C₅₂H₄₈ at 1.693 g/cm³", "nominal_atomic_percent": {"C": 52.0, "H": 48.0}, "how_its_cells_were_made": "Learned potentials (NEPs) cooled 6 melts of about 150 atoms (starting temperature 3900 to 4000 K) at 8.8 to 35 K/ps, at the stated density. Of several coolings of each, the amorphous one of lowest energy was annealed by the learned potential PET-MAD. The amorphous ones were 6 from NEP89. VASP, in r²SCAN+rVV10 without spin, then relaxed each glass's atoms at 0 K. Springs hindered gas molecules from forming while it was hot. The density is an input. So fast a quench leaves far more dangling bonds than a real film has, and the composition may really crystallise or unmix.", "remarks": ["Some of these results are doubtful; see the notes after them."], "cell": "Number 1 of 6. One cell's values scatter about the glass's.", "atoms_in_the_cell": {"C": 78, "H": 72}, "structure": {"method": "A learned potential's quench, last relaxed in r²SCAN+rVV10 by our DFT code.", "cubic_cell_side_angstrom": 9.967, "positions_angstrom": {"C": [[4.32, 8.84, 7.54], [6.3, 6.82, 8.42], [8.94, 3.87, 8.0], [0.93, 6.12, 3.11], [6.99, 6.36, 4.86], [1.3, 6.56, 8.01], [3.06, 2.43, 5.61], [8.26, 9.46, 6.71], [5.29, 1.58, 2.65], [1.16, 5.76, 6.69], [9.23, 4.33, 5.63], [3.07, 5.07, 2.36], [6.98, 7.09, 6.06], [4.42, 6.99, 3.19], [6.88, 4.92, 1.97], [1.59, 0.9, 4.16], [4.5, 7.91, 2.2], [4.41, 2.01, 3.7], [8.16, 0.85, 5.99], [3.39, 4.68, 6.62], [6.88, 3.58, 2.69], [4.35, 0.73, 9.79], [6.3, 4.86, 7.02], [4.49, 3.59, 9.77], [0.07, 6.11, 8.82], [4.18, 9.35, 2.44], [7.49, 0.69, 4.67], [7.48, 6.22, 2.42], [5.17, 0.4, 2.02], [5.37, 5.14, 1.67], [3.5, 2.94, 3.35], [4.48, 5.56, 2.85], [5.65, 0.55, 0.61], [6.63, 1.73, 0.74], [3.88, 9.92, 6.63], [8.68, 1.93, 6.59], [5.95, 2.66, 1.83], [2.77, 3.37, 4.49], [9.66, 5.58, 6.43], [5.33, 6.21, 0.64], [7.11, 8.61, 6.04], [9.5, 9.71, 0.87], [2.11, 4.54, 4.62], [1.95, 5.29, 3.36], [1.21, 8.11, 7.77], [7.98, 1.15, 1.21], [8.89, 0.78, 8.74], [7.44, 8.32, 3.53], [5.99, 5.95, 9.4], [4.82, 3.7, 1.28], [9.22, 1.06, 0.22], [8.26, 9.68, 8.21], [0.74, 2.96, 9.57], [1.99, 1.27, 5.6], [2.1, 5.11, 5.99], [2.5, 6.33, 8.92], [2.4, 0.13, 6.56], [8.32, 9.64, 1.51], [7.93, 7.19, 1.59], [6.61, 6.31, 7.14], [8.4, 3.44, 6.6], [3.28, 3.18, 6.92], [4.02, 7.29, 4.57], [0.56, 9.77, 3.97], [9.14, 5.36, 7.86], [0.29, 2.09, 0.49], [6.95, 9.22, 4.61], [6.94, 3.73, 6.73], [9.6, 1.63, 7.74], [1.76, 8.67, 6.47], [4.87, 7.47, 0.91], [0.79, 8.94, 0.86], [4.42, 1.89, 5.19], [4.77, 0.72, 6.01], [7.24, 6.91, 3.66], [3.44, 3.62, 2.05], [0.17, 2.97, 8.2], [7.87, 8.5, 2.24]], "H": [[8.17, 7.07, 0.54], [4.53, 7.91, 7.01], [7.87, 8.9, 8.86], [7.34, 4.72, 0.99], [0.35, 5.51, 9.69], [5.81, 0.62, 6.29], [0.14, 3.76, 5.31], [8.68, 4.57, 4.72], [3.24, 9.58, 1.9], [2.52, 7.99, 6.12], [3.67, 1.39, 0.37], [3.95, 9.5, 3.48], [1.57, 9.51, 0.34], [6.81, 2.24, 9.75], [3.62, 2.97, 9.59], [0.17, 8.41, 7.9], [1.14, 8.75, 1.87], [3.64, 5.23, 7.51], [9.51, 6.98, 9.2], [1.01, 8.78, 3.88], [8.35, 1.74, 2.05], [5.21, 9.15, 8.07], [4.87, 8.18, 0.09], [7.88, 3.19, 2.85], [0.91, 3.3, 7.47], [1.09, 1.74, 5.99], [6.71, 1.44, 4.5], [6.36, 2.82, 6.9], [6.28, 7.88, 8.59], [4.49, 1.11, 8.78], [3.45, 6.65, 8.51], [5.32, 4.67, 7.41], [0.45, 1.0, 7.41], [3.83, 9.75, 9.74], [8.22, 0.86, 3.88], [5.87, 9.29, 4.44], [0.66, 2.09, 1.52], [2.82, 5.62, 1.45], [8.16, 5.79, 7.96], [2.16, 0.5, 7.58], [1.17, 1.82, 3.73], [6.28, 4.92, 9.22], [6.24, 8.93, 6.59], [0.69, 7.97, 0.38], [6.43, 3.67, 3.69], [2.45, 0.68, 3.55], [4.13, 8.33, 4.84], [5.29, 3.21, 9.15], [1.73, 8.57, 8.6], [4.24, 4.57, 9.38], [2.52, 3.0, 7.67], [2.34, 6.91, 9.83], [6.78, 5.3, 4.92], [5.15, 2.67, 5.47], [2.69, 3.14, 1.41], [8.21, 3.63, 8.79], [0.0, 9.96, 3.06], [4.2, 4.82, 5.9], [2.57, 5.29, 9.21], [3.57, 8.61, 8.28], [4.59, 6.69, 5.27], [4.73, 4.98, 3.74], [1.48, 3.7, 9.84], [9.22, 8.99, 6.44], [0.99, 8.61, 5.72], [2.98, 7.01, 4.69], [4.21, 2.83, 7.37], [0.85, 6.62, 2.15], [9.81, 9.73, 4.77], [6.2, 9.66, 0.21], [0.14, 6.31, 3.82], [9.21, 6.5, 6.02]]}}, "density": {"method": "It's an input.", "g_per_cm3": 1.69}, "pressure": {"method": "The static pressure at that density, in r²SCAN+rVV10 by our DFT code.", "known_error": "It was within 1.5 GPa of VASP's in 19 films. It depends on the quench, and isn't a prediction of a deposited film's stress.", "gpa": 6.2}, "thermal_conductivity": {"method": "Calculated by the harmonic theory of Allen and Feldman, in r²SCAN+rVV10 without spin, by our plane-wave PAW DFT code. That relaxed the cell's atoms again at its volume, to 0.003 eV/Å, and found its force constants by perturbation theory, at 500 eV and the k-point (¼, ¼, ¼). They were interpolated to 4×4×4 wavevectors, with the long-ranged forces of the Born charges. A mode's diffusivity sums its couplings to the others by the heat flux, and we gave that sum's delta function a Gaussian's standard deviation of 2.5 meV, which is four spacings of the lower half of the modes. The modes have Bose–Einstein statistics, and the structure is frozen at every temperature. Anharmonicity, the long free paths of sound waves, any electrons' heat and a film's interfaces are left out.", "known_error": "It failed its check, and can read far too low. For 17 films of silicon nitride, silicon and carbon at room temperature, it gave a median 0.7 of the measured value, and 0.4 to 1.0 for eight in ten. It told them apart no better than one constant does. Hydrogenated silicon came out at a third of the measured value, and a bulk diamond-like carbon at under a tenth. Three carbon films read 0.8 to 1.5 at room temperature, and 0.4 to 0.9 at 100 K.", "at_300_k_w_per_m_k": 0.85, "along_x_y_and_z_at_300_k_w_per_m_k": [0.537, 1.14, 0.87], "by_temperature_w_per_m_k": {"100 K": 0.356, "150 K": 0.523, "200 K": 0.656, "250 K": 0.763, "300 K": 0.85, "400 K": 0.98, "500 K": 1.07, "600 K": 1.13}}, "dielectric_response": {"method": "Perturbation theory in r²SCAN+rVV10 by our DFT code, on a shifted 2×2×2 mesh, with the ions' part from the harmonic modes at Γ. One soft mode can dominate that part in a cell.", "known_error": "These weren't checked against measurements, and defect levels in a quenched cell's gap can inflate them. In 16 cells the electronic constant was a median 7% above that of a method in VASP, and the static one 11%.", "electronic_dielectric_constant": 4.4, "static_dielectric_constant": 4.66, "mean_born_charges_e": {"C": -0.01, "H": 0.01}}, "notes_on_the_results": {"remarks": ["The cells together hold free molecules, which a real film might lose: 1 C4H8."]}, "run_times": ["r²SCAN+rVV10 relaxation, perturbation theory with a field and Allen–Feldman sums in our DFT code (150 atoms): 772 s on 16 vCPUs (AMD EPYC)."]}